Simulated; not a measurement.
{"formula": "CdUO4", "space_group": "Cmmm", "property": "lattice thermal conductivity", "of": {"temperature_K": 300}, "method": {"name": "the phonons' Boltzmann equation with three-phonon, four-phonon and isotope scattering, and wave-like tunnelling between branches, on forces from r²SCAN", "program": "The DFT code, phono3py 4.13 and FourPhonon 1.3, with our own scripts for the force constants", "known_error": "In our test of r²SCAN near 300 K on 44 crystals that are bonded in three dimensions, it lay typically 13% above single crystals' measured values and 50% above polycrystals', and one in ten was off by a factor of 2."}, "notes": ["The conductivity is a mean over directions, for the perfect lattice as it is at 0 K, whether or not that survives to this temperature.", "The force constants were fitted to the forces in 156 randomly displaced supercells, with Born charges found by perturbation theory with r²SCAN.", "The strongest bonds set the cubic forces' share, which says little of a loosely held atom.", "The carriers' medians are weighted by the heat that each mode carries, and that of the free path needn't be the product of the other two. These medians follow whichever modes still carry the heat, so more scattering can raise them.", "The carriers' speed along a direction is only its part that way, and the figures that name no direction are of the mean.", "Branches are counted from the lowest at each wavevector.", "The phonons' mesh has 1,890 wavevectors, and a listed mode's share of the heat is that of all its equivalent wavevectors together. The modes nearest Γ also stand for the longer waves that the mesh misses, so their shares, and those of the lowest frequencies, depend on the mesh.", "Tunnelling between branches is in the conductivity, and is left out of the shares of the heat and of the medians.", "An element's sites are numbered in the order in which the structure lists them.", "Wavevectors q are in the reciprocal axes of the conventional cell.", "The vibrations are calculated without spin–orbit coupling, which can shift them with such heavy atoms.", "The remaining notes are on the crystal's structure and ground state.", "Where empty 5f levels set the gap, that in r²SCAN can be far narrower than a hybrid functional's, and we haven't tested it against measurement.", "With spin–orbit coupling a gap in r²SCAN is usually too narrow, so it needn't be nearer the real one than the gap without."], "structure": {"cell": {"a": 6.871, "b": 7.059, "c": 3.526}, "sites": [["Cd", "2a", 0, 0, 0], ["U", "2c", 0.5, 0, 0.5], ["O", "4h", 0.217, 0, 0.5], ["O", "4i", 0, 0.32, 0]], "relaxed_in": "r²SCAN", "starting_structure": "a measured one from the Crystallography Open Database"}, "values": {"conductivity_W_per_m_K": 9.1, "conductivity_by_axis_W_per_m_K": {"a": 8.4, "b": 6.0, "c": 13}, "isotopically_pure_conductivity_W_per_m_K": 9.2, "conductivity_in_100_nm_grains_W_per_m_K": 6.4, "conductivity_by_axis_within_one_100_nm_grain_W_per_m_K": {"a": 5.9, "b": 4.2, "c": 9.2}, "frequency_below_which_heat_is_carried_in_100_nm_grains_cm-1": {"50%": 72, "90%": 330}, "percent_of_heat_by_the_lowest_three_branches_in_100_nm_grains": 67, "lattice_thermal_diffusivity_mm2_per_s": 3.8, "isochoric_heat_capacity_MJ_per_m3_K": 2.38, "heat_carriers": {"median_free_path_nm": 29, "median_speed_km_per_s": 2.7, "median_lifetime_ps": 11, "percent_of_heat_capacity_that_carries_half_the_heat": 2.5}, "heat_carriers_along_the_best_direction": {"median_speed_km_per_s": 2.5, "median_lifetime_ps": 8.2, "percent_of_heat_capacity_that_carries_half_the_heat": 1.7}, "heat_carriers_along_the_worst_direction": {"median_speed_km_per_s": 2.0, "median_lifetime_ps": 12, "percent_of_heat_capacity_that_carries_half_the_heat": 0.79}, "frequency_below_which_heat_is_carried_cm-1": {"50%": 59, "90%": 249}, "percent_of_heat_by_frequency_cm-1": {"0 to 50": 38, "50 to 100": 35, "100 to 150": 9, "150 to 200": 6, "200 to 250": 2, "250 to 300": 2, "300 to 350": 1, "350 to 400": 1, "400 to 450": 1, "over 450": 4}, "percent_of_heat_by_branch": {"1": 28, "2": 25, "3": 23, "4": 3, "5": 3, "6": 2, "7 to 18": 15}, "modes_that_carry_the_most_heat": [{"branch": 3, "at": "q = (1/9, 1/7, 1/15)", "equivalent_wavevectors": 8, "frequency_cm-1": 52, "speed_km_per_s": 5.5, "lifetime_ps": 20, "percent_of_heat": 2.0}, {"branch": 3, "at": "q = (0, 0, 1/15)", "equivalent_wavevectors": 2, "frequency_cm-1": 42, "speed_km_per_s": 6.3, "lifetime_ps": 44, "percent_of_heat": 2.0}, {"branch": 3, "at": "q = (0, 1/7, 1/15)", "equivalent_wavevectors": 4, "frequency_cm-1": 48, "speed_km_per_s": 5.5, "lifetime_ps": 30, "percent_of_heat": 1.7}, {"branch": 3, "at": "q = (1/9, 0, 1/15)", "equivalent_wavevectors": 4, "frequency_cm-1": 48, "speed_km_per_s": 6.0, "lifetime_ps": 21, "percent_of_heat": 1.3}, {"branch": 3, "at": "q = (1/9, 0, 0)", "equivalent_wavevectors": 2, "frequency_cm-1": 29, "speed_km_per_s": 5.2, "lifetime_ps": 53, "percent_of_heat": 1.3}, {"branch": 2, "at": "q = (0, 1/7, 0)", "equivalent_wavevectors": 2, "frequency_cm-1": 13, "speed_km_per_s": 1.9, "lifetime_ps": 300, "percent_of_heat": 1.3}, {"branch": 1, "at": "q = (0, 0, 1/15)", "equivalent_wavevectors": 2, "frequency_cm-1": 11, "speed_km_per_s": 1.9, "lifetime_ps": 270, "percent_of_heat": 1.1}, {"branch": 3, "at": "q = (1/9, 1/7, 0)", "equivalent_wavevectors": 4, "frequency_cm-1": 35, "speed_km_per_s": 4.0, "lifetime_ps": 34, "percent_of_heat": 1.0}], "heat_capacity_weighted_anharmonic_linewidth_percent_of_frequency": 2.6, "cubic_forces_at_classical_thermal_displacements_percent_of_harmonic": 15, "four_phonon_percent_of_heat_carrying_phonons_scattering": 9, "tunnelling_percent_of_conductivity": 3}, "ground_state": {"method": "r²SCAN", "program": "dft", "energy_above_hull_meV_per_atom": 0, "magnetic_order": "none"}, "notes_on_the_results": {"notes": ["The conductivity would be 10% higher without four-phonon scattering, and 1% lower in the relaxation-time approximation.", "Our own correction for the longest sound waves, which phono3py's mesh samples poorly, gives 8% of the conductivity.", "The grains' walls are taken to scatter every phonon. The conductivity in grains includes 0.30 W/(m K) of tunnelling, which was calculated again with the walls' scattering added to the modes' widths. The values by axis within one grain include tunnelling.", "Tunnelling isn't calculated again for the mean values without four-phonon scattering and with one isotope of each element, but is held at 0.30 W/(m K).", "By the fitted force constants, the lowest optical mode at Γ is 84 cm⁻¹, with 100% of its kinetic energy on O (58% on O1 and 42% on O2); and the lowest mode of the waves that double the cell, at q = (1, 0, 1/2), is 25 cm⁻¹, moving the atoms mostly along b, with 77% of its kinetic energy on U and 23% on O (16% on O1). Under 40 cm⁻¹ the fit can be off by tens of cm⁻¹, and can hide a weak instability. A mode can be low because its atoms are heavy, so these shares needn't show which atom is held most loosely.", "A separate calculation of its harmonic spectrum, by frozen waves, found no imaginary mode at its own wavevectors."]}, "run_times": {"this_property": ["Drawing of randomly displaced supercells: 1 s on 4 vCPUs (AMD EPYC).", "r²SCAN single point, 160 runs: from 7 s (18 atoms, 2×2×2 k-mesh) to 25 s (30 atoms, 12 k-points) on 4 vCPUs (AMD EPYC), summing to 37 min.", "r²SCAN DFPT permittivity and Born charges with their ground state (6 atoms, 160 k-points, 640-point k-mesh for the field's response in a reduced basis, 1,200-point k-mesh for the sum of the electric susceptibility): 2.5 min on 4 vCPUs (AMD EPYC).", "phono3py and FourPhonon, phonon Boltzmann transport with three-phonon scattering and randomly sampled four-phonon processes, after a fit of force constants to given forces (6 atoms, 1,890 three-phonon q-points): 3.9 min on 16 vCPUs (AMD EPYC).", "Together these used 3.7 vCPU-hours."]}}